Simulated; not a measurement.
{"material": "Pb", "space_group": "Fm-3m (225)", "method": "Plane-wave PAW DFT in our DFT code, on a perfect, fully ordered crystal, which may really be disordered, or stable only at another pressure or temperature. The main method, r²SCAN, relaxed it at 0 K within its space group, and searched its primitive cell for a lower electronic or magnetic state. Its Fermi surface is in r²SCAN, PBEsol, LAK (the meta-GGA of Lebeda, Aschebrock and Kümmel), HSE06 and r²SCAN with spin–orbit coupling, all from that structure and any moments, with no further search. Spin–orbit coupling is left out unless it's named. The interpolated bands were cut into sheets at a row of energies, for a thermal mean at 295 K, and Chambers's formula was summed over the electrons' semiclassical orbits on them, without magnetic breakdown. Except in any section on phonons, the scattering isn't calculated. Every state is assumed to have either the same mean free path λ or the same relaxation time, whose size then cancels from the weak-field Hall coefficient.", "definitions": "The Hall tensor R is that of E = (R B) × J, and is negative for electrons. Its mean is a third of its trace. The Hall density is 1/|eR|, from that mean, and counts the carriers only for a single round pocket. ρλ is the resistivity times an equal path, and its mean is that of the mean conductivity. The Hall mobility is the size of the mean R over the mean resistivity, so in an anisotropic metal it mixes directions. It's left out where the anisotropy is extreme, or puts it above the mobility for every choice of axes. The ballistic conductance is per area of the named plane. x lies along a, y in the plane of a and b, and z at right angles to both.", "tests": "Our tests, as shares of a Hall tensor's largest component (or of 0.5e-10 m³/C, if that is more), for assumed scattering: in the main method, finer meshes and sheets moved about 4,000 metals' tensors at 0 K by a median 0.3%, about one in 100 by over 10%, and the worst by 56%. Our own sum over the triangles stands in for the orbits where the usual sheets failed, where ρλ differs over tenfold between directions, or where the tensors at 0 and 295 K lie very far apart. In PBEsol, VASP with BoltzTraP2 repeated 131 cells of up to 8 atoms within a median 2.5% for equal paths and 5% for equal times, though a tenth were over about 20% off, and the worst 73%. The finer settings moved the mean transverse magnetoresistance at 100 T nm by a median 0.3% of itself and up to 20%, where it's over 0.001%. HSE06's k-mesh is twice as coarse as the others', and neither it nor the phonons' meshes were tested.", "lab_check": "Our Hall coefficients missed their lab check, which was fixed beforehand for equal paths. In 16 nonmagnetic elements at room temperature, the main method's differed from the measured ones by a median 59%, and had the wrong sign in 5 of the 14 that aren't near zero. For equal times they differed by 41%, with one of those signs wrong and another value near zero, and with the phonons' own scattering by 24% (in 15), with none wrong. Most of the measurements were taken at second hand, and one doubtful one was left out.", "series": ["Elemental metals: Hall coefficients"], "doubts": ["Some of these results are doubtful; see the notes after them."], "with_the_phonons'_scattering": {"method": "The linearised Boltzmann equation was solved at 295 K, at each functional's own 0 K lattice and without spin–orbit coupling, with harmonic phonons and their couplings from density-functional perturbation theory. It leaves out thermal expansion, anharmonicity, defects and all other scattering. The mean free path is ρλ over the resistivity, averaged over three axes.", "doubts": ["Some of these results are doubtful; see the notes after them."], "by_method": {"r²SCAN": {"Hall_coefficient_1e-10_m3_C": 0.896, "resistivity_uohm_cm": 17.9, "mean_free_path_nm": 4.58, "Hall_mobility_cm2_V_s": 5.0, "cell_lengths_A": [4.994, 4.994, 4.994]}, "PBEsol": {"Hall_coefficient_1e-10_m3_C": 0.564, "resistivity_uohm_cm": 11.0, "mean_free_path_nm": 7.22, "Hall_mobility_cm2_V_s": 5.1, "cell_lengths_A": [4.934, 4.934, 4.934]}, "RPBE": {"Hall_coefficient_1e-10_m3_C": 0.728, "resistivity_uohm_cm": 15.8, "mean_free_path_nm": 5.54, "Hall_mobility_cm2_V_s": 4.6, "cell_lengths_A": [5.106, 5.106, 5.106]}}, "the_resistivity's_lab_check": "This method passed its lab check on elemental metals. At room temperature the main method differed from the measured phonon-limited resistivities of 7 nonmagnetic cubic metals by 8% on average (6 too low), and gave no value for one hexagonal one. In the one magnet, whose scattering by spins it leaves out, it was 55% too low. It differed from less certain values for Ru by 13% on average (all too low).", "notes_on_the_results": {"doubts": ["In r²SCAN the program warned that its phonons hadn't converged with their meshes."]}}, "Hall_coefficient_at_295_K_for_assumed_scattering_1e-10_m3_C": {"r²SCAN": {"equal_mean_free_paths": -0.298, "equal_relaxation_times": -0.155}, "PBEsol": {"equal_mean_free_paths": -0.317, "equal_relaxation_times": -0.176}, "LAK": {"equal_mean_free_paths": -0.327, "equal_relaxation_times": -0.167}, "HSE06": {"equal_mean_free_paths": -0.299, "equal_relaxation_times": -0.173}, "r²SCAN with spin–orbit coupling": {"equal_mean_free_paths": -0.399, "equal_relaxation_times": -0.175}}, "its_mean_for_equal_paths": {"sign": "All 5 methods with a value have it negative, though they share that assumption.", "range_across_methods_1e-10_m3_C": 0.101, "as_percent_of_their_mean_size": 31.0}, "by_band_in_r²SCAN_for_equal_paths": {"about": "The bands near the Fermi level, upwards in energy, but for those with next to no part. Two that a screw axis sticks together on a face of the zone count as one.", "bands": [{"percent_of_the_conductivity": 37.6, "part_of_the_mean_Hall_coefficient_1e-10_m3_C": 0.64}, {"percent_of_the_conductivity": 62.4, "part_of_the_mean_Hall_coefficient_1e-10_m3_C": -0.938}]}, "magnetoresistance": {"about": "The rise of the resistivity in a field, in % and to no finer than 0.001, for equal paths. It depends only on the field times the path. A mean is over fields and currents along x, y and z. These values have no lab check.", "transverse_mean": {"r²SCAN": {"100 T nm": 0.28, "1000 T nm": 16.0}, "PBEsol": {"100 T nm": 0.28, "1000 T nm": 16.0}, "LAK": {"100 T nm": 0.28, "1000 T nm": 16.0}, "HSE06": {"100 T nm": 0.29, "1000 T nm": 16.0}, "r²SCAN with spin–orbit coupling": {"100 T nm": 0.25, "1000 T nm": 15.0}}, "longitudinal_mean": {"r²SCAN": {"100 T nm": 0.17, "1000 T nm": 11.0}, "PBEsol": {"100 T nm": 0.18, "1000 T nm": 11.0}, "LAK": {"100 T nm": 0.17, "1000 T nm": 11.0}, "HSE06": {"100 T nm": 0.17, "1000 T nm": 11.0}, "r²SCAN with spin–orbit coupling": {"100 T nm": 0.17, "1000 T nm": 12.0}}}, "Fermi_surface": {"r²SCAN": {"rho_lambda_1e-16_ohm_m2": 8.18, "mean_speed_1e5_m_s": 14.9, "ballistic_conductance_1e15_S_m2": {"(001)": 0.961, "(110)": 0.87, "(111)": 0.918}}, "PBEsol": {"rho_lambda_1e-16_ohm_m2": 8.22, "mean_speed_1e5_m_s": 14.2, "ballistic_conductance_1e15_S_m2": {"(001)": 0.957, "(110)": 0.866, "(111)": 0.914}}, "LAK": {"rho_lambda_1e-16_ohm_m2": 8.28, "mean_speed_1e5_m_s": 14.8, "ballistic_conductance_1e15_S_m2": {"(001)": 0.95, "(110)": 0.86, "(111)": 0.907}}, "HSE06": {"rho_lambda_1e-16_ohm_m2": 8.16, "mean_speed_1e5_m_s": 16.0, "ballistic_conductance_1e15_S_m2": {"(001)": 0.964, "(110)": 0.872, "(111)": 0.921}}, "r²SCAN with spin–orbit coupling": {"rho_lambda_1e-16_ohm_m2": 8.61, "mean_speed_1e5_m_s": 13.4, "ballistic_conductance_1e15_S_m2": {"(001)": 0.913, "(110)": 0.826, "(111)": 0.871}}}, "at_0_K": {"Hall_coefficient_1e-10_m3_C": {"r²SCAN": {"equal_mean_free_paths": -0.298, "equal_relaxation_times": -0.155}}, "largest_change_of_a_component_with_finer_meshes_and_sheets_in_r²SCAN": {"equal_mean_free_paths": {"1e-10_m3_C": 0.0, "percent_of_the_largest_component": 0.1}, "equal_relaxation_times": {"1e-10_m3_C": 0.0, "percent_of_the_largest_component": 0.0}}}, "copper_calculated_likewise": {"Hall_coefficient_at_295_K_1e-10_m3_C": {"with_the_phonons'_scattering": {"r²SCAN": -0.399, "PBEsol": -0.389, "RPBE": -0.477}, "equal_mean_free_paths": {"r²SCAN": -0.357, "PBEsol": -0.358, "LAK": -0.35, "HSE06": -0.375}, "equal_relaxation_times": {"r²SCAN": -0.452, "PBEsol": -0.453, "LAK": -0.444, "HSE06": -0.472}}, "transverse_magnetoresistance_at_100_T_nm_percent": {"r²SCAN": 0.027, "PBEsol": 0.027, "LAK": 0.027, "HSE06": 0.028}}, "structure_in_r²SCAN": {"conventional_cell": {"lengths_A": [4.9944, 4.9944, 4.9944], "angles_deg": [90.0, 90.0, 90.0]}, "primitive_vectors_A": [[0.0, 2.4972, 2.4972], [2.4972, 0.0, 2.4972], [2.4972, 2.4972, 0.0]], "fractional_sites": [["Pb", 0.0, 0.0, 0.0]]}, "notes_on_the_results": {"doubts": ["The mean Hall coefficient's sign depends on the scattering: r²SCAN's for equal paths is the opposite of that for the phonons' own scattering in r²SCAN, PBEsol and RPBE, and so may be wrong.", "In r²SCAN its bands' parts of the mean Hall coefficient for equal paths nearly cancel, so unequal scattering could change even its sign."]}, "run_times": ["r²SCAN relaxation of the crystal, with a search for lower electronic states, in our DFT code (1 atoms): 26 s on 32 vCPUs (Intel Xeon).", "r²SCAN Fermi sheets at 295 K, with their orbits in a magnetic field, in our DFT code (1 atoms): 69 s on 16 vCPUs (AMD EPYC 9755).", "r²SCAN Fermi sheets at 0 K, with their orbits in a magnetic field, in our DFT code, 2 runs (1 atoms): 7 to 14 s each on 16 vCPUs (AMD EPYC 9755).", "PBEsol Fermi sheets at 295 K, with their orbits in a magnetic field, in our DFT code (1 atoms): 25 s on 16 vCPUs (AMD EPYC 9R45).", "LAK Fermi sheets at 295 K, with their orbits in a magnetic field, in our DFT code (1 atoms): 54 s on 16 vCPUs (AMD EPYC 9755).", "HSE06 Fermi sheets at 295 K, with their orbits in a magnetic field, in our DFT code (1 atoms): 85 s on 16 vCPUs (AMD EPYC 9755).", "r²SCAN with spin–orbit coupling Fermi sheets at 295 K, with their orbits in a magnetic field, in our DFT code (1 atoms): 36 s on 16 vCPUs (AMD EPYC 9R45).", "r²SCAN phonons and their Hall coefficient, in our DFT code (1 atoms): 162 s on 32 vCPUs (Intel Xeon).", "PBEsol relaxation of the crystal, with a search for lower electronic states, in our DFT code (1 atoms): 20 s on 32 vCPUs (Intel Xeon).", "PBEsol phonons and their Hall coefficient, in our DFT code (1 atoms): 98 s on 32 vCPUs (AMD EPYC 9755).", "RPBE relaxation of the crystal, with a search for lower electronic states, in our DFT code (1 atoms): 10 s on 32 vCPUs (Intel Xeon).", "RPBE phonons and their Hall coefficient, in our DFT code (1 atoms): 83 s on 32 vCPUs (AMD EPYC 9755)."]}